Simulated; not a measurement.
{"formula": "MnPd6Zn5", "space_group": "Cmmm", "property": "altermagnetism and spin splitting", "method": {"name": "r²SCAN", "program": "dft", "known_error": "Its classing of a given order agreed with a second analysis for all 137 antiferromagnets in our tests, so it is as sure as the calculated order and structure."}, "notes": ["The remaining notes are on the crystal's structure and ground state.", "r²SCAN can give a metal moments that are too large, or that the real one lacks, and can choose the wrong order."], "values": {"is_altermagnet": false, "largest_spin_moment_within_a_sphere_μB": 4.13}, "structure": {"cell": {"a": 4.09, "b": 12.263, "c": 6.742}, "sites": [["Mn", "2a", 0, 0, 0], ["Pd", "4l", 0, 0.5, 0.255], ["Pd", "8n", 0, 0.168, 0.2521], ["Zn", "2d", 0, 0, 0.5], ["Zn", "4i", 0, 0.3347, 0], ["Zn", "4j", 0, 0.3341, 0.5]], "relaxed_in": "r²SCAN", "starting_structure": "a calculated one from the Alexandria database"}, "ground_state": {"method": "r²SCAN", "program": "dft", "energy_above_hull_meV_per_atom": 7, "magnetic_order": "antiferromagnetic"}, "notes_on_the_results": {"notes": ["In the calculated order, spins are parallel out to 6.46 Å, and opposed in all of the Mn–Mn pairs at 6.74 Å and in all at 7.89 Å. The real crystal's pattern can be another.", "It isn't an altermagnet, since a translation takes one spin's atoms to the other's, which makes the two spins' bands the same at every k-point. None of the orders that were searched is one."]}}